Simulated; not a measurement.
{"title": "Dissociative adsorption, on bare monoclinic WO₃(001): H₂O dissociates at a bond to H", "sort": "dissociative adsorption", "process": "Steps of this sort occur in chemical vapour and atomic layer deposition. These molecules and this surface are one of many combinations that were calculated for comparison, and need not be a working process.", "equation": "H₂O → OH* + H*", "notation": "A star marks what is bound to the surface.", "surface": "bare monoclinic WO₃(001)", "molecules": ["H₂O, water"], "series": [{"series": "on several surfaces: H₂O dissociates at a bond to H", "what_changes": "the surface", "here": "bare monoclinic WO₃(001)"}, {"series": "on bare monoclinic WO₃(001): HY dissociates at a bond to H", "what_changes": "the molecule HY", "here": "H₂O"}], "method": {"slab": "The slab was cut from the bulk crystal, with 4 layers of octahedra, of which the lowest 2 are held. Half of the outer W keep their upright O. Its back is bare and relaxed. The cell has r²SCAN+rVV10's own lattice constants. The crystal's relaxed lattice is up to 2.5% from the measured one (Acta Cryst. B 25, 1420), and the slab's W planes lie 3 to 4% further apart than in that relaxed crystal. For this record DFT relaxed all but the 64 held atoms of the slab's 128 (W₃₂O₉₆), in a periodic cell of 10.42 by 10.42 Å at 90° (1.08 nm²) that is 30 Å high.", "dft": "Plane-wave PAW DFT in our DFT code, with a cutoff of 540 eV (around which the plane waves fade out), a 2×2 mesh of k-points shifted from Γ by 0.5 and 0.5 of a step, Gaussian smearing of 0.01 eV and a dipole correction. Each gas is one molecule in a box, at the same cutoff. Structures were converged on r²SCAN+rVV10's own forces, to 0.03 eV/Å unless a doubt says otherwise, by our optimiser, in which a learned potential only chooses the next point. Each energy is then a single point with a search for lower electronic states, magnetic ones included. The values in HSE06-D3(BJ), rev-vdW-DF2, RPBE and ωB97M-V are such single points on r²SCAN+rVV10's structures, and not those methods' own minima or saddles. RPBE has no dispersion term, so can put a state that dispersion binds, as it does a large adsorbed molecule, far too high.", "search": "Paths were searched with the potential PET-MAD (PET-MAD-S 1.6, learned from r²SCAN without spin), with D3(BJ) added. From 5 choices of reacting atoms it relaxed 221 poses with the bonds half made, tried to climb from 32 of them to saddles, and drove the bonds from 20 other starts, and found 29 paths, repeats included. The choices were of these sorts: with the molecule's H brought to an O atom bonded to one W, and its O to a W atom bonded to five O; with the molecule's H brought to an O atom bonded to two W, and its O to a W atom bonded to five O, across the bond between those; with the molecule's H brought to an O atom bonded to two W, and its O to a W atom bonded to five O. A second learned potential made 165 further searches for saddles and relaxed 200 poses of the adsorbed gas. The path that is given began as the second potential's proposal. 6 of the lowest paths were then tried in DFT. The record gives one that runs downhill from the gas if there is one, and otherwise the lowest, preferring those without side reactions. Each saddle has a negative curvature in DFT, and was followed down on both sides. A lower path, or another reaction altogether, may exist. Any barrier between the gas and the path's start wasn't searched for in DFT.", "zero_point_terms": "They are harmonic, from the vibrations of 10 atoms at and around the reacting bonds, with all the others held. Each is for r²SCAN+rVV10's own states, and needn't suit a method whose value is between others.", "warnings": "The optimiser's points go through the program's interface for dynamics, which can warn of a trajectory's energy whenever the search jumps to an unrelated structure. A real change of electronic state at a given structure shows against its single point, and is then listed as a doubt."}, "known_errors": ["This sort of step missed our check against measurements. Against 2 measured activation energies of water's and methanol's sticking on Si(001), with zero-point terms added, r²SCAN+rVV10 was off by 0.45 eV on average (123% of their mean size), and too low in each. On the same structures the error was 0.27 eV (74%) in HSE06-D3(BJ), 0.33 eV (92%) in rev-vdW-DF2, 0.15 eV (40%) in RPBE. An apparent activation energy of sticking is only a rough measure of the saddle's energy from the gas. No precursor was checked.", "In 97 random steps of this kind, searched with one potential, a second search with twice the tries found a path more than 0.1 eV lower, or one with no barrier, in 16, where barriers averaged 0.9 eV. Three slower ones hadn't ended, and neither search can find a mechanism that wasn't among its routes.", "On our structures, mostly of non-metals, VASP's single points repeated 133 of r²SCAN+rVV10's barriers to 0.008 eV on average (1% of their mean size), and 159 reaction energies to 0.012 eV (1%). A finer k-mesh moved such values by under 0.01 eV on average (under 1%), and by 0.17 eV at most.", "Energies are electronic ones, extrapolated to no smearing, with no zero-point, thermal or entropy terms and no spin–orbit coupling. They hold for this slab and coverage, and the slab's size wasn't varied for this case."], "doubts": ["Some of these results are doubtful; see the notes after them."], "reacting_bonds": {"site_and_mechanism": "with the molecule's H brought to an O atom bonded to two W, and its O to a W atom bonded to five O, across the bond between those", "bonds_to_form": ["H130–O124", "O129–W108"], "bonds_to_break": ["H130–O129"], "bonds_free_to_break_or_stay": ["O124–W108"]}, "outcome": "One saddle was found on the path.", "values": [{"quantity": "barrier", "definition": "The energy of the saddle less that of the adsorbed complex. The path itself starts 0.13 eV above the latter, and no barrier between those two was calculated.", "eV": {"r²SCAN+rVV10": 1.2, "HSE06-D3(BJ)": 1.25, "rev-vdW-DF2": 1.19, "RPBE": 1.27, "ωB97M-V": 1.18}, "agreement": "The slab's 4 methods with dispersion span 0.07 eV, or 6% of r²SCAN+rVV10's value.", "zero_point_term_to_add_eV": {"r²SCAN+rVV10": -0.1}}, {"quantity": "saddle's energy from the gas", "definition": "The energy of the saddle less that of the reactants apart. It's negative where the saddle lies below the gas's level.", "eV": {"r²SCAN+rVV10": -0.04, "HSE06-D3(BJ)": 0.24, "rev-vdW-DF2": 0.13, "RPBE": 0.89, "ωB97M-V": 0.01}, "agreement": "The slab's 4 methods with dispersion disagree on the sign, and span 0.28 eV. RPBE, without dispersion, has the opposite sign to r²SCAN+rVV10.", "zero_point_term_to_add_eV": {"r²SCAN+rVV10": 0.03}}, {"quantity": "reverse barrier", "definition": "The energy of the saddle less that of the path's end.", "eV": {"r²SCAN+rVV10": 0.09, "HSE06-D3(BJ)": -0.09, "rev-vdW-DF2": 0.03, "RPBE": -0.06, "ωB97M-V": 0.14}, "agreement": "The slab's 4 methods with dispersion disagree on the sign, and span 0.23 eV. RPBE, without dispersion, has the opposite sign to r²SCAN+rVV10.", "zero_point_term_to_add_eV": {"r²SCAN+rVV10": -0.08}}, {"quantity": "largest rise", "definition": "Each method's own largest rise from one state to a later one, between the reactants and the products, among the states that it calculated. In r²SCAN+rVV10 it's from the adsorbed complex to the saddle.", "eV": {"r²SCAN+rVV10": 1.2, "HSE06-D3(BJ)": 1.33, "rev-vdW-DF2": 1.19, "RPBE": 1.33, "ωB97M-V": 1.18}, "agreement": "The slab's 4 methods with dispersion span 0.15 eV, or 13% of r²SCAN+rVV10's value.", "zero_point_term_to_add_eV": {"r²SCAN+rVV10": -0.1}}, {"quantity": "adsorption energy", "definition": "The energy of the adsorbed complex less that of the reactants apart. It's negative where the gas binds, before it reacts. Only places near the reacting sites were searched.", "eV": {"r²SCAN+rVV10": -1.24, "HSE06-D3(BJ)": -1.01, "rev-vdW-DF2": -1.06, "RPBE": -0.38, "ωB97M-V": -1.17}, "agreement": "The slab's 4 methods with dispersion agree on the sign, and span 0.23 eV, or 19% of r²SCAN+rVV10's value. RPBE, without dispersion, has the same sign as r²SCAN+rVV10.", "zero_point_term_to_add_eV": {"r²SCAN+rVV10": 0.13}}, {"quantity": "reaction energy", "definition": "The energy of the path's end less that of the reactants apart. It's negative where the step releases energy. The product is the minimum in which this path ends, and may not be the lowest.", "eV": {"r²SCAN+rVV10": -0.13, "HSE06-D3(BJ)": 0.33, "rev-vdW-DF2": 0.1, "RPBE": 0.95, "ωB97M-V": -0.13}, "agreement": "The slab's 4 methods with dispersion disagree on the sign, and span 0.46 eV, or 354% of r²SCAN+rVV10's value. RPBE, without dispersion, has the opposite sign to r²SCAN+rVV10.", "zero_point_term_to_add_eV": {"r²SCAN+rVV10": 0.11}}, {"quantity": "reaction energy to the lowest product found", "definition": "The same equation's energy, to the lowest product of a separate search over sites and conformers, which a learned potential proposed and DFT relaxed. No path to that product was calculated. This case's series take this value. Its route or site, before it relaxed: with the molecule's H brought to an O atom bonded to two W, and its O to a W atom bonded to five O, across the bond between those. In it O105 is bonded to H130, W115 and W107; W107 is bonded to O95, O121, O123, O129, O101 and O105; O129 is bonded to H131 and W107; H130 is bonded to O105.", "eV": {"r²SCAN+rVV10": -0.36, "HSE06-D3(BJ)": 0.0, "rev-vdW-DF2": -0.12, "RPBE": 0.82, "ωB97M-V": -0.3}, "agreement": "The slab's 4 methods with dispersion span 0.36 eV, or 100% of r²SCAN+rVV10's value. RPBE, without dispersion, has the opposite sign to r²SCAN+rVV10."}], "rate_constants": {"about": "log₁₀ of rates in s⁻¹ over one saddle at one site, by harmonic transition-state theory. Each takes its method's energies, and r²SCAN+rVV10's quantum vibrations of the atoms that the zero-point terms cover, with those under 50 cm⁻¹ raised to that. The spread is that of the methods with dispersion. It isn't the whole error, since tunnelling, other paths, anharmonic motion and the other atoms' entropy are left out. None is given where a barrier is too low for the theory, or from a molecule that the method binds by under 3kT. They haven't been checked against measurements, and aren't rates of growth or etching.", "tables": [{"of": "From the gas over the saddle. It's for a free site and an ideal gas at 1 Torr, and holds while adsorbed molecules mostly desorb again. None is given where they would mostly fill the site.", "rates": [{"celsius": 200, "log10_per_second": {"r²SCAN+rVV10": null, "HSE06-D3(BJ)": -1.1, "rev-vdW-DF2": 0.0, "RPBE": -8.1, "ωB97M-V": null}}, {"celsius": 300, "log10_per_second": {"r²SCAN+rVV10": 1.8, "HSE06-D3(BJ)": -0.7, "rev-vdW-DF2": 0.3, "RPBE": -6.4, "ωB97M-V": 1.3}, "spread_in_decades": 2.5}, {"celsius": 400, "log10_per_second": {"r²SCAN+rVV10": 1.8, "HSE06-D3(BJ)": -0.3, "rev-vdW-DF2": 0.5, "RPBE": -5.2, "ωB97M-V": 1.4}, "spread_in_decades": 2.1}]}, {"of": "From the adsorbed complex over the saddle. The molecule can desorb instead, so this doesn't rank gases by how readily they react.", "rates": [{"celsius": 100, "log10_per_second": {"r²SCAN+rVV10": -2.4, "HSE06-D3(BJ)": -3.1, "rev-vdW-DF2": -2.4, "RPBE": -3.4, "ωB97M-V": -2.2}, "spread_in_decades": 0.9}, {"celsius": 200, "log10_per_second": {"r²SCAN+rVV10": 0.7, "HSE06-D3(BJ)": 0.2, "rev-vdW-DF2": 0.8, "RPBE": -0.1, "ωB97M-V": 0.9}, "spread_in_decades": 0.7}, {"celsius": 300, "log10_per_second": {"r²SCAN+rVV10": 2.8, "HSE06-D3(BJ)": 2.4, "rev-vdW-DF2": 2.8, "RPBE": 2.1, "ωB97M-V": 2.9}, "spread_in_decades": 0.5}, {"celsius": 400, "log10_per_second": {"r²SCAN+rVV10": 4.2, "HSE06-D3(BJ)": 3.9, "rev-vdW-DF2": 4.2, "RPBE": 3.7, "ωB97M-V": 4.3}, "spread_in_decades": 0.4}]}, {"of": "Backwards from the path's end over the saddle.", "rates": [{"celsius": 100, "log10_per_second": {"r²SCAN+rVV10": null, "HSE06-D3(BJ)": null, "rev-vdW-DF2": null, "RPBE": null, "ωB97M-V": 11.8}}, {"celsius": 200, "log10_per_second": {"r²SCAN+rVV10": null, "HSE06-D3(BJ)": null, "rev-vdW-DF2": null, "RPBE": null, "ωB97M-V": 12.0}}, {"celsius": 300, "log10_per_second": {"r²SCAN+rVV10": null, "HSE06-D3(BJ)": null, "rev-vdW-DF2": null, "RPBE": null, "ωB97M-V": 12.1}}, {"celsius": 400, "log10_per_second": {"r²SCAN+rVV10": null, "HSE06-D3(BJ)": null, "rev-vdW-DF2": null, "RPBE": null, "ωB97M-V": 12.2}}]}]}, "notes": ["HSE06-D3(BJ)'s values are less sure, since the program warned of the surface before the step, the saddle, the path's end and the adsorbed complex (dispersion reference change)."], "states": {"about": "All of these are r²SCAN+rVV10's, unless a key names another method. An atom's number is its place in the cell, and a bonded neighbour is any atom within about 1.3 times the sum of the covalent radii, which at a saddle can be a mere contact. Energies count from the surface before the step, with any arriving gas far away. An imaginary wavenumber is from DFT's curvature along a direction that the optimiser's model gave, so its size is a lower limit. Stiff vibrations are the harmonic ones above 1300 cm⁻¹, of the atoms around the reacting bonds alone. A slab's gap and edges are those of the whole thin slab at its k-points, surface states and underside included, so they aren't the material's own. Those points omit Γ, so they can overstate even the slab's gap, and serve only to compare states. Where a molecule has no bound empty level, its LUMO is a state of its box. The dipole is the whole cell's, and is positive where its positive end is on top.", "in_order": [{"state": "the surface before the step", "is": "a minimum", "lengths_Å": {"O124–W108": 1.92}, "bonded_neighbours_Å": {"W108": "O96 1.73, O102 1.85, O122 1.87, O106 1.90, O124 1.92", "O124": "W118 1.88, W108 1.92"}, "bader_charges_e": {"W108": 3.13, "O124": -1.11}, "gap_eV": {"r²SCAN+rVV10": 2.05, "HSE06-D3(BJ)": 2.95}, "band_edges_from_the_vacuum_eV": {"r²SCAN+rVV10": {"highest_filled": -8.37, "lowest_empty": -6.32}, "HSE06-D3(BJ)": {"highest_filled": -9.12, "lowest_empty": -6.17}}, "dipole_e_Å": -0.01}, {"state": "the arriving gas", "is": "a molecule of H₂O", "lengths_Å": {"H130–O129": 0.96}, "stiff_vibrations_per_cm": [1642, 3811, 3913], "bonded_neighbours_Å": {"O129": "H130 0.96, H131 0.96", "H130": "O129 0.96"}, "bader_charges_e": {"O129": -1.13, "H130": 0.57}, "homo_lumo_gap_eV": {"r²SCAN+rVV10": 7.22, "HSE06-D3(BJ)": 7.97}}, {"state": "the adsorbed complex", "is": "a minimum off the path, the lowest that was found with the gas whole, which may lie at another site", "energy_eV": -1.24, "lengths_Å": {"H130–O129": 0.98, "O129–W110": 2.3, "H130–O127": 1.94}, "stiff_vibrations_per_cm": [1656, 3542, 3640], "bonded_neighbours_Å": {"W110": "O94 1.74, O111 1.85, O119 1.85, O114 1.94, O103 1.95, O129 2.30", "O127": "W115 1.71", "O129": "H131 0.97, H130 0.98, W110 2.30", "H130": "O129 0.98"}, "bader_charges_e": {"W110": 3.17, "O127": -0.87, "O129": -1.21, "H130": 0.64, "sum over the atoms from the gas": 0.06}, "gap_eV": {"r²SCAN+rVV10": 2.06, "HSE06-D3(BJ)": 2.95}, "dipole_e_Å": 0.16, "other_bonds_since_the_reactants": "W110–O129 formed"}, {"state": "the path's start", "is": "a minimum", "energy_eV": -1.11, "lengths_Å": {"H130–O124": 2.75, "O129–W108": 2.32, "H130–O129": 0.96, "O124–W108": 1.93}}, {"state": "the saddle", "is": "a saddle", "energy_eV": -0.04, "lengths_Å": {"H130–O124": 1.08, "O129–W108": 2.07, "H130–O129": 1.42, "O124–W108": 2.15}, "angles_deg": {"O129–H130–O124": 136, "W108–O124–H130": 80, "H130–O129–W108": 77, "O124–W108–O129": 67}, "imaginary_wavenumber_per_cm": 384, "stiff_vibrations_per_cm": [2088, 3731], "bonded_neighbours_Å": {"W108": "O96 1.77, O102 1.79, O122 1.84, O106 1.98, O129 2.07, O124 2.15", "O124": "H130 1.08, W118 1.93, W108 2.15", "O129": "H131 0.97, W108 2.07", "H130": "O124 1.08"}, "bader_charges_e": {"W108": 3.16, "O124": -1.21, "O129": -1.19, "H130": 0.64, "sum over the atoms from the gas": 0.06}, "gap_eV": {"r²SCAN+rVV10": 2.06, "HSE06-D3(BJ)": 2.96}, "dipole_e_Å": 0.02}, {"state": "the path's end", "is": "a minimum", "energy_eV": -0.13, "lengths_Å": {"H130–O124": 0.97, "O129–W108": 1.95, "H130–O129": 2.01, "O124–W108": 2.15}, "stiff_vibrations_per_cm": [3614, 3732], "bonded_neighbours_Å": {"W108": "O96 1.79, O102 1.82, O122 1.84, O129 1.95, O106 2.01, O124 2.15", "O124": "H130 0.97, W118 2.00, W108 2.15", "O129": "H131 0.97, W108 1.95", "H130": "O124 0.97"}, "bader_charges_e": {"W108": 3.17, "O124": -1.22, "O129": -1.17, "H130": 0.63, "sum over the atoms from the gas": 0.08}, "gap_eV": {"r²SCAN+rVV10": 2.06, "HSE06-D3(BJ)": 2.96}, "dipole_e_Å": 0.07}]}, "structures": {"about": "Positions in Å of the reacting groups and the atoms that hold them, with the vacuum along +z. The slab is periodic in its plane, so two bonded atoms may be printed a cell apart. The minima and saddles are r²SCAN+rVV10's.", "the path's start": "O96 3.86 0.97 17.75; O102 5.68 2.12 19.50; O106 5.41 -0.53 19.46; W108 4.26 0.93 19.45; W118 1.70 -1.70 20.16; O122 3.11 2.35 20.07; O124 2.83 -0.24 20.04; O129 4.72 0.78 21.72; H130 3.96 0.84 22.30; H131 5.23 -0.01 21.97", "the saddle": "O96 3.85 0.90 17.76; O102 5.77 2.11 19.38; O106 5.39 -0.54 19.42; W108 4.29 1.10 19.46; W118 1.71 -1.83 20.10; O122 3.11 2.43 19.91; O124 2.78 -0.23 20.21; O129 4.41 0.79 21.50; H130 3.29 0.01 21.13; H131 5.12 0.24 21.87", "the path's end": "O96 3.87 0.88 17.77; O102 5.78 2.14 19.25; O106 5.39 -0.56 19.39; W108 4.30 1.12 19.49; W118 1.69 -1.89 20.03; O122 3.12 2.46 19.91; O124 2.74 -0.19 20.18; O129 4.63 0.91 21.40; H130 2.85 0.02 21.12; H131 5.21 0.26 21.82"}, "notes_on_the_results": {"doubts": ["The program warned of the lowest product in HSE06-D3(BJ) (dispersion reference change)."]}, "run_times": ["search for the step's paths with the learned potential PET-MAD and D3(BJ) (131 atoms): 4,974 s on 16 vCPUs (AMD EPYC).", "first guesses at the step's saddles with the learned potential PET-MAD and D3(BJ) (131 atoms): 401 s on 16 vCPUs (AMD EPYC).", "searches for saddles and their ends with a learned potential, and not DFT, 3 runs (131 atoms): 27 to 39 s each on one shared H100.", "turning groups about their bonds, with no energies: 2 s on 4 vCPUs (AMD EPYC).", "relaxations with a learned potential, and not DFT, 2 runs (131 atoms): 32 to 73 s each on one shared H100.", "checks of the proposed structures with the learned potential PET-MAD and D3(BJ), 2 runs (131 atoms): 35 to 508 s each on 8 vCPUs (AMD EPYC).", "r²SCAN+rVV10 relaxation in our DFT code, with the learned potential PET-MAD choosing the steps, 10 runs (128 to 131 atoms): 99 to 1,412 s each on 16 vCPUs (AMD EPYC, Intel Xeon).", "r²SCAN+rVV10 single point in our DFT code, with a search for lower electronic states, 13 runs (128 to 131 atoms): 211 to 587 s each on 16 vCPUs (AMD EPYC, AMD EPYC 9755, Intel Xeon, Intel Xeon 6975P-C).", "r²SCAN+rVV10 relaxation of a molecule in our DFT code, with the learned potential PET-MAD choosing the steps (3 atoms): 12 s on 8 vCPUs (AMD EPYC).", "r²SCAN+rVV10 single point of a molecule in our DFT code, with a search for lower electronic states (3 atoms): 15 s on 8 vCPUs (AMD EPYC).", "r²SCAN+rVV10 search for saddles and their ends in our DFT code, with the learned potential PET-MAD choosing the steps (131 atoms): 5,009 s on 16 vCPUs (Intel Xeon).", "search for the lowest product with the learned potential PET-MAD and D3(BJ) (131 atoms): 686 s on 16 vCPUs (AMD EPYC).", "rev-vdW-DF2 single point in our DFT code, with a search for lower electronic states, 2 runs (128 to 131 atoms): 102 to 264 s each on 16 vCPUs (AMD EPYC, Intel Xeon).", "RPBE single point in our DFT code, with a search for lower electronic states, 2 runs (128 to 131 atoms): 90 to 220 s each on 16 vCPUs (AMD EPYC, Intel Xeon 6975P-C).", "HSE06-D3(BJ) single point in our DFT code, with a search for lower electronic states (131 atoms): 2,187 s on 16 vCPUs (AMD EPYC 9755).", "a run of our DFT code that needed more memory (131 atoms): 3,952 s on 16 vCPUs (Intel Xeon Platinum 8259CL).", "ωB97M-V single point in our DFT code, with a search for lower electronic states (131 atoms): 2,906 s on 32 vCPUs (AMD EPYC).", "rev-vdW-DF2 single point of a molecule in our DFT code, with a search for lower electronic states (3 atoms): 11 s on 8 vCPUs (AMD EPYC).", "RPBE single point of a molecule in our DFT code, with a search for lower electronic states (3 atoms): 6 s on 8 vCPUs (AMD EPYC).", "HSE06-D3(BJ) single point of a molecule in our DFT code, with a search for lower electronic states (3 atoms): 12 s on 8 vCPUs (AMD EPYC).", "ωB97M-V single point of a molecule in our DFT code, with a search for lower electronic states (3 atoms): 34 s on 8 vCPUs (AMD EPYC).", "HSE06-D3(BJ) single point in our DFT code, with a search for lower electronic states (128 atoms): 35 s on one H100.", "ωB97M-V single point in our DFT code, with a search for lower electronic states (128 atoms): 6,620 s on 16 vCPUs (Intel Xeon 6975P-C).", "rev-vdW-DF2 single points on 3 structures in our DFT code, with a search for lower electronic states (131 atoms): 514 s on 16 vCPUs (Intel Xeon).", "RPBE single points on 3 structures in our DFT code, with a search for lower electronic states (131 atoms): 530 s on 16 vCPUs (AMD EPYC 9755).", "HSE06-D3(BJ) single points on 3 structures in our DFT code, with a search for lower electronic states (131 atoms): 120 s on one H100.", "ωB97M-V single points on 3 structures in our DFT code, with a search for lower electronic states (131 atoms): 312 s on one H100.", "r²SCAN+rVV10 force constants by finite differences in our DFT code, 4 runs (128 to 131 atoms): 1,389 to 1,898 s each on 16 vCPUs (Intel Xeon, Intel Xeon 6975P-C).", "r²SCAN+rVV10 force constants by finite differences in our DFT code (3 atoms): 35 s on 8 vCPUs (AMD EPYC)."]}